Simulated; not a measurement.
{"material": "monolayer PtTe₂ on Cu(111)", "family": "contacts to monolayer semiconductors", "design": {"channel": "1T-PtTe2", "contact": "Cu", "face": null}, "system": "monolayer PtTe₂ on Cu(111)", "channel": "PtTe₂", "contact": "Cu", "contact_structure": "fcc", "contact_face": "(111)", "method": "One unstrained sheet on a slab of the contact, relaxed in r²SCAN+rVV10 by our DFT code, with 0.1 eV of Gaussian smearing, from a structure that the learned potential PET-MAD had chosen and relaxed. The free sheet's HSE06 band edges, with spin–orbit shifts from r²SCAN in VASP, are placed by the electrostatic potential at the sheet's innermost atoms. The values are the cells' weighted mean.", "check_against_measurements": {"summary": "Against published spectra of 18 monolayers on clean conductors (such as those of Bruix et al.), hole barriers were 0.20 eV off (root mean square, and 0.64 at worst), and the change from one channel to another 0.13 eV off, while three monolayer transistors' electron barriers (Xing et al. and Liu et al.) were 0.16 to 0.63 eV under the calculated ones. The change from one contact to another is much less sure: in those spectra it was 0.23 eV off, no better than predicting no change (0.20), and in devices, mostly of thicker flakes that were calculated as one sheet, it was 0.34 eV off against 0.42, a gain that rests on one laboratory's series, with only 5 of 14 large calculated changes measured at half their size or more. One more measured contact gave no result, as its relaxation didn't settle. A later comparison, with one spectrum each of MoSSe, WSSe, PtTe₂, phosphorene, arsenene and PbI₂ (such as that of Sakano et al.), was worse: their hole barriers were 0.38 eV off (0.73 for phosphorene), and a change of channel 0.41 eV, against 0.73 for predicting none. Beyond those, only the dichalcogenides of Mo and W, PtSe₂, InSe and GaSe were compared. The other properties, the metallic compounds and most of the other contacts weren't.", "properties": {"electron barrier": {"bar": "missed, with an error of 0.23 eV in a change of contact in spectra, against 0.20 for predicting no change, though it met the bar in devices and, over all the spectra, for a change of channel", "least_change_taken_as_resolved": "0.45 eV"}, "hole barrier": {"bar": "missed, with an error of 0.23 eV in a change of contact in spectra, against 0.20 for predicting no change, though it met the bar in devices and, over all the spectra, for a change of channel", "least_change_taken_as_resolved": "0.45 eV"}}, "failed": {"a barrier's change between two contacts, against spectra": "an error in a change of 0.23 eV, against a bar of 0.40 and 0.20 for predicting no change, though it beat that against devices"}}, "limits": "This is an ideal, clean and static contact to an undoped sheet, unlike a metal that is evaporated straight onto one. The free sheet's edges are moved rigidly, which leaves out the contact's screening of the gap and the mixing of their states. Barriers read from transistors can be far lower. Only pure Fe, Co and Ni have spin, and no charge density wave is looked for, though a contact's free top layer can relax into one. The sheet can shift one thin slab's work function by up to about 0.3 eV.", "caution": "Some of these results are doubtful; see the notes after them.", "definitions": "The electron barrier is the sheet's conduction edge less the Fermi level, and the hole barrier the Fermi level less its valence edge. The spacing is between the two facing planes of atoms. The work of separation parts the two without letting either relax.", "free_sheet": {"structure": "1T", "lattice_A": [3.959, 3.959], "ionisation_energy_eV": 4.578, "electron_affinity_eV": 3.926}, "values": {"electron_barrier_eV": 0.82, "hole_barrier_eV": -0.169, "work_function_of_slab_underside_eV": 4.761, "vacuum_level_change_on_adding_sheet_eV": -0.181, "rigid_work_of_separation_J_per_m2": 1.322, "spacing_between_outer_planes_A": 2.377}, "cells": [{"contact_thickness": "5 planes", "contact_strains": [0.0292, 0.0292], "area_A2": 40.71, "weight": 0.5, "values": {"electron_barrier_eV": 0.801, "hole_barrier_eV": -0.15, "work_function_of_slab_underside_eV": 4.748, "vacuum_level_change_on_adding_sheet_eV": -0.191, "rigid_work_of_separation_J_per_m2": 1.325, "spacing_between_outer_planes_A": 2.377}, "largest_force_eV_per_A": 0.039, "structure_from_learned_potential": {"cell_A": [[0.0, 6.856, 0.0], [-5.938, -3.428, 0.0], [0.0, 0.0, 27.308]], "symbols": ["Te", "Pt", "Te", "Te", "Pt", "Te", "Te", "Pt", "Te", "Cu", "Cu", "Cu", "Cu", "Cu", "Cu", "Cu", "Cu", "Cu", "Cu", "Cu", "Cu", "Cu", "Cu", "Cu", "Cu", "Cu", "Cu", "Cu", "Cu", "Cu", "Cu", "Cu", "Cu", "Cu", "Cu", "Cu", "Cu", "Cu", "Cu", "Cu", "Cu", "Cu", "Cu", "Cu"], "positions_A": [[-3.388, 5.308, 20.308], [-3.382, 7.589, 18.887], [-1.404, 6.448, 17.367], [0.561, 5.303, 20.303], [0.574, 7.593, 18.869], [2.559, 6.441, 17.5], [-1.385, 8.74, 20.304], [-1.401, 11.019, 18.868], [0.588, 9.873, 17.351], [-0.008, -0.011, 15.017], [-0.843, 2.459, 15.025], [-2.53, 0.502, 15.015], [-4.249, -1.461, 15.022], [-1.707, 4.916, 15.023], [-3.392, 2.948, 15.0], [-5.088, 0.982, 15.018], [-4.807, 2.449, 13.017], [-5.655, -1.959, 13.017], [-1.414, -0.49, 13.017], [-3.11, 4.408, 13.017], [-0.566, 3.918, 13.017], [-2.262, 1.959, 13.017], [-3.959, 0.0, 13.017], [-3.676, 1.469, 11.006], [-4.524, 3.918, 11.006], [-0.283, 5.387, 11.006], [-1.979, 3.428, 11.006], [-5.372, -0.49, 11.006], [-1.131, 0.98, 11.006], [-2.828, -0.98, 11.006], [-2.545, 0.49, 8.993], [-3.393, 2.938, 8.993], [-5.09, 0.98, 8.993], [-0.848, 2.449, 8.993], [-4.241, -1.469, 8.993], [0.0, 0.0, 8.993], [-1.696, 4.898, 8.993], [-1.414, -0.49, 7.0], [-2.262, 1.959, 7.0], [-3.959, 0.0, 7.0], [-5.655, -1.959, 7.0], [-3.11, 4.408, 7.0], [-4.807, 2.449, 7.0], [-0.566, 3.918, 7.0]]}, "structure_after_dft": {"cell_A": [[0.0, 6.856, 0.0], [-5.938, -3.428, 0.0], [0.0, 0.0, 27.308]], "symbols": ["Te", "Pt", "Te", "Te", "Pt", "Te", "Te", "Pt", "Te", "Cu", "Cu", "Cu", "Cu", "Cu", "Cu", "Cu", "Cu", "Cu", "Cu", "Cu", "Cu", "Cu", "Cu", "Cu", "Cu", "Cu", "Cu", "Cu", "Cu", "Cu", "Cu", "Cu", "Cu", "Cu", "Cu", "Cu", "Cu", "Cu", "Cu", "Cu", "Cu", "Cu", "Cu", "Cu"], "positions_A": [[-3.402, 5.293, 20.253], [-3.394, 7.567, 18.846], [-1.413, 6.424, 17.365], [0.563, 5.268, 20.252], [0.567, 7.57, 18.843], [2.546, 6.424, 17.488], [-1.395, 8.714, 20.252], [-1.411, 10.994, 18.842], [0.566, 9.853, 17.338], [-0.0, -0.017, 15.03], [-0.846, 2.442, 15.02], [-2.529, 0.498, 15.029], [-4.234, -1.459, 15.021], [-1.712, 4.911, 15.031], [-3.393, 2.94, 14.992], [-5.099, 0.988, 15.019], [-4.807, 2.449, 13.022], [-5.655, -1.959, 13.022], [-1.414, -0.49, 13.022], [-3.11, 4.408, 13.022], [-0.566, 3.918, 13.022], [-2.262, 1.959, 13.022], [-3.959, 0.0, 13.022], [-3.676, 1.469, 11.011], [-4.524, 3.918, 11.011], [-0.283, 5.387, 11.011], [-1.979, 3.428, 11.011], [-5.372, -0.49, 11.011], [-1.131, 0.98, 11.011], [-2.828, -0.98, 11.011], [-2.545, 0.49, 9.003], [-3.393, 2.938, 9.003], [-5.09, 0.98, 9.003], [-0.848, 2.449, 9.003], [-4.241, -1.469, 9.003], [0.0, 0.0, 9.003], [-1.696, 4.898, 9.003], [-1.414, -0.49, 7.016], [-2.262, 1.959, 7.016], [-3.959, 0.0, 7.016], [-5.655, -1.959, 7.016], [-3.11, 4.408, 7.016], [-4.807, 2.449, 7.016], [-0.566, 3.918, 7.016]]}}, {"contact_thickness": "6 planes", "contact_strains": [0.0292, 0.0292], "area_A2": 40.71, "weight": 0.5, "values": {"electron_barrier_eV": 0.839, "hole_barrier_eV": -0.188, "work_function_of_slab_underside_eV": 4.773, "vacuum_level_change_on_adding_sheet_eV": -0.171, "rigid_work_of_separation_J_per_m2": 1.318, "spacing_between_outer_planes_A": 2.377}, "largest_force_eV_per_A": 0.033, "structure_from_learned_potential": {"cell_A": [[0.0, 6.856, 0.0], [-5.938, -3.428, 0.0], [0.0, 0.0, 29.367]], "symbols": ["Te", "Pt", "Te", "Te", "Pt", "Te", "Te", "Pt", "Te", "Cu", "Cu", "Cu", "Cu", "Cu", "Cu", "Cu", "Cu", "Cu", "Cu", "Cu", "Cu", "Cu", "Cu", "Cu", "Cu", "Cu", "Cu", "Cu", "Cu", "Cu", "Cu", "Cu", "Cu", "Cu", "Cu", "Cu", "Cu", "Cu", "Cu", "Cu", "Cu", "Cu", "Cu", "Cu", "Cu", "Cu", "Cu", "Cu", "Cu", "Cu", "Cu"], "positions_A": [[-9.621, 0.323, 22.367], [-9.618, 2.621, 20.94], [-7.633, 1.478, 19.563], [-5.646, 0.336, 22.366], [-5.654, 2.622, 20.937], [-3.673, 1.475, 19.415], [-7.641, 3.774, 22.366], [-7.635, 6.046, 20.938], [-5.652, 4.905, 19.438], [-0.008, 0.014, 17.076], [-0.834, 2.455, 17.075], [-2.551, 0.494, 17.076], [-4.247, -1.48, 17.075], [-1.697, 4.901, 17.05], [-3.391, 2.936, 17.074], [-5.087, 0.988, 17.076], [-4.807, 2.449, 15.063], [-5.655, -1.959, 15.063], [-1.414, -0.49, 15.063], [-3.11, 4.408, 15.063], [-0.566, 3.918, 15.063], [-2.262, 1.959, 15.063], [-3.959, 0.0, 15.063], [-3.676, 1.469, 13.043], [-4.524, 3.918, 13.043], [-0.283, 5.387, 13.043], [-1.979, 3.428, 13.043], [-5.372, -0.49, 13.043], [-1.131, 0.98, 13.043], [-2.828, -0.98, 13.043], [-2.545, 0.49, 11.019], [-3.393, 2.938, 11.019], [-5.09, 0.98, 11.019], [-0.848, 2.449, 11.019], [-4.241, -1.469, 11.019], [0.0, 0.0, 11.019], [-1.696, 4.898, 11.019], [-1.414, -0.49, 8.999], [-2.262, 1.959, 8.999], [-3.959, 0.0, 8.999], [-5.655, -1.959, 8.999], [-3.11, 4.408, 8.999], [-4.807, 2.449, 8.999], [-0.566, 3.918, 8.999], [-0.283, 5.387, 7.0], [-1.131, 0.98, 7.0], [-2.828, -0.98, 7.0], [-4.524, 3.918, 7.0], [-1.979, 3.428, 7.0], [-3.676, 1.469, 7.0], [-5.372, -0.49, 7.0]]}, "structure_after_dft": {"cell_A": [[0.0, 6.856, 0.0], [-5.938, -3.428, 0.0], [0.0, 0.0, 29.367]], "symbols": ["Te", "Pt", "Te", "Te", "Pt", "Te", "Te", "Pt", "Te", "Cu", "Cu", "Cu", "Cu", "Cu", "Cu", "Cu", "Cu", "Cu", "Cu", "Cu", "Cu", "Cu", "Cu", "Cu", "Cu", "Cu", "Cu", "Cu", "Cu", "Cu", "Cu", "Cu", "Cu", "Cu", "Cu", "Cu", "Cu", "Cu", "Cu", "Cu", "Cu", "Cu", "Cu", "Cu", "Cu", "Cu", "Cu", "Cu", "Cu", "Cu", "Cu"], "positions_A": [[-9.626, 0.312, 22.282], [-9.621, 2.612, 20.875], [-7.642, 1.468, 19.518], [-5.649, 0.328, 22.282], [-5.662, 2.609, 20.875], [-3.684, 1.468, 19.375], [-7.652, 3.764, 22.282], [-7.644, 6.038, 20.875], [-5.663, 4.896, 19.398], [-0.017, 0.01, 17.062], [-0.832, 2.456, 17.062], [-2.539, 0.495, 17.052], [-4.243, -1.489, 17.063], [-1.698, 4.896, 17.028], [-3.403, 2.94, 17.052], [-5.088, 0.97, 17.052], [-4.807, 2.449, 15.055], [-5.655, -1.959, 15.055], [-1.414, -0.49, 15.055], [-3.11, 4.408, 15.055], [-0.566, 3.918, 15.055], [-2.262, 1.959, 15.055], [-3.959, 0.0, 15.055], [-3.676, 1.469, 13.045], [-4.524, 3.918, 13.045], [-0.283, 5.387, 13.045], [-1.979, 3.428, 13.045], [-5.372, -0.49, 13.045], [-1.131, 0.98, 13.045], [-2.828, -0.98, 13.045], [-2.545, 0.49, 11.033], [-3.393, 2.938, 11.033], [-5.09, 0.98, 11.033], [-0.848, 2.449, 11.033], [-4.241, -1.469, 11.033], [0.0, 0.0, 11.033], [-1.696, 4.898, 11.033], [-1.414, -0.49, 9.027], [-2.262, 1.959, 9.027], [-3.959, 0.0, 9.027], [-5.655, -1.959, 9.027], [-3.11, 4.408, 9.027], [-4.807, 2.449, 9.027], [-0.566, 3.918, 9.027], [-0.283, 5.387, 7.041], [-1.131, 0.98, 7.041], [-2.828, -0.98, 7.041], [-4.524, 3.918, 7.041], [-1.979, 3.428, 7.041], [-3.676, 1.469, 7.041], [-5.372, -0.49, 7.041]]}}], "notes_on_the_results": {"notes": ["a negative hole barrier means that there is none, and its size is overstated, by up to 0.33 eV, since in the slab's own method, which has no spin–orbit coupling, that band begins to fill so much later", "the sheet is chemically bound, by over 1 J/m², so mixed states may lie in its gap, and the barriers only say where the free sheet's edges would lie"]}, "run_times": ["starting structure from the learned potential PET-MAD, 2 runs (44 to 51 atoms): 21 to 49 s each on 16 vCPUs (Intel Xeon).", "r²SCAN+rVV10 relaxation in our DFT code, 2 runs (44 to 51 atoms): 240 to 397 s each on 16 vCPUs (AMD EPYC, Intel Xeon).", "r²SCAN+rVV10 single point in our DFT code, 2 runs (44 to 51 atoms): 217 to 262 s each on 16 vCPUs (AMD EPYC, Intel Xeon).", "r²SCAN+rVV10 single points on the whole and its two parts in our DFT code, 2 runs (44 to 51 atoms): 165 to 355 s each on 16 vCPUs (AMD EPYC, Intel Xeon)."]}